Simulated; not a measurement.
{"film": "amorphous In–Ga–Zn oxide (In:Ga:Zn = 4:1:1)", "defect": "one H in an oxygen vacancy", "method": "Plane-wave PAW DFT in VASP 6.6.1, with the potentials In_d, Ga_d_GW, Zn, O and H, at 450 eV, in a periodic amorphous cell of about 72 metal atoms, made self-consistent at the one k-point (¼, ¼, ¼). Each run begins with a rough one in PBEsol, which in a charged cell gives a BRMIX warning, as it starts from neutral atoms. Every run is a single point at a structure that r²SCAN relaxed in our DFT code, in a cell that a learned potential had quenched. A defect's structure is a minimum from a search about one site. It needn't be the lowest there, nor its charge the stable one. The cell has one defect for about 100 O, and a uniform background cancels any charge. Its O are matched to the perfect film's by the least movement, which also names any vacant site, and a distance from the defect is from the nearest of that site and its H. r²SCAN and LAK are meta-GGAs, and HSE06 is a screened hybrid. A shift is a core electron's binding energy, as XPS sees it, less its element's mean in the perfect cell. An initial-state shift has no hole, and is that of the depth of r²SCAN's 1s level, for the metals too. A shift with the hole comes from the cost in total energy of taking an electron from one atom's O 1s, In 3d, Ga 2p or Zn 2p shell and out of the cell, while the valence electrons relax, without spin, and the atoms and the other core electrons are held. That cost less the 1s level's depth is set against its mean over eight O, or two atoms of that metal, drawn at random from the perfect cell, and the difference is added to the initial-state shift. A defect's cell is aligned with the perfect one on the levels of the half of the atoms that lie furthest from the defect. The atoms described are any hydroxyl's O, the nearest metal to any H on metal and, where electrons are trapped, the nearby metal or pair of metals whose spheres gain most s electrons in r²SCAN. Beside an H, those must also match the metals that hold the electrons in our DFT code. If that leaves no O or no metal, the most changed one is added, which is that within 4 Å whose 1s level the defect moves most, up or down. In, Ga and Zn count as bonded to O within 2.65, 2.35 and 2.5 Å, and to H within 2.45, 2.2 and 2.25, and H to O within 1.3.", "film's_making": "The film is modelled by 7 cubic, periodic and stoichiometric cells of 174 atoms, with no surface and no hydrogen of their own. A learned potential cooled each from a melt, at 10 K/ps from 1,900 to 700 K, at no pressure. 1 more of this film's cells was dropped for beginning to crystallise. r²SCAN relaxed the cells to zero pressure, though a cube keeps a shear stress of about 1 GPa, and aged them: it put a vacancy (neutral, and +2) or a proton at each O, or a hydride beside each metal atom, relaxed, undid that and relaxed again, and kept any form that was over 0.04 eV lower with no O–O or metal–metal bond. A wider search can still find lower ones. A sputtered or ALD film isn't made so, and its structure may differ.", "known_errors": "An initial-state shift can have the wrong sign beside a defect: in our first 450 or so defects, r²SCAN's hole added 0.4 to 1.0 eV at a hydroxyl, and took 0.3 to 1.0 eV from a metal with trapped electrons, 0.2 ± 0.1 from a hydride's metal and 0.1 ± 0.2 from an O beside a vacancy. Beside a charged defect that was alone, with no free carriers, the shifts would be roughly 0.2 eV higher for each positive charge and lower for each negative one, which can be 100% of them, and that isn't added. The few drawn atoms leave the zero of the shifts with a hole unsure by about 0.04 eV, or 8% of a shift of 0.5 eV. In five defects' cells, a cutoff of 600 eV or four k-points moved r²SCAN's shifts by at most 0.01 eV, or 2% of their mean size. Between gases, such shifts were within about 5% of those of PySCF with all electrons, though each metal had only two or three gases. No larger cell was tried, and no second code has repeated a film.", "lab_check": "Against hydroxyls' measured O 1s shifts in eight crystalline hydroxides and oxyhydroxides, r²SCAN's were 14% (0.16 eV) off on average, mostly too small, which passes our bar of 25%. LAK's and HSE06's were 12% off. In amorphous InGaZnO₄, ZnGa₂O₄ and ZnAl₂O₄, seven separations of O 1s from a metal's line, less the same in that metal's own oxide, were 92% (0.23 eV) off in r²SCAN, which misses that bar, though the sources themselves scatter by 0.1 to 0.3 eV. The shifts of metal–metal bonds in GaSe and InSe had the right sign and were 33% too small, but are too few for a test. No shift at a vacancy or a hydride was checked.", "series": "XPS shifts: single H atoms in oxygen vacancies in amorphous In–Ga–Zn oxide (In:Ga:Zn = 4:1:1)", "cell": {"name": "cell 4, site 133, from a later search", "atoms_with_no_defect": "In48 Ga12 Zn12 O102", "side_Å": 13.05, "film's_density_g/cm³": 6.37}, "charge": "−1", "hydrogen_is": "H on metal", "metals_about_the_vacant_site_in_the_perfect_film": "In3Zn", "atoms_within_4_Å_of_the_defect_or_described_below,_by_their_numbers_in_this_cell,_xyz_in_Å": "the vacant site: 1.96 -1.82 1.09; H 173: 0.00 0.00 0.00; Zn 65: 1.23 -0.77 -0.68; In 24: -0.60 1.29 -1.15; In 9: 3.17 -0.61 1.89; In 33: 0.47 -1.66 2.63; In 16: 2.56 -3.47 -0.21; O 74: -0.13 0.27 2.28; O 77: -2.24 1.08 0.21; O 79: 0.68 -2.63 -0.91; O 128: -1.72 -0.47 -1.97; O 100: 2.60 0.72 0.24; O 91: 3.80 -1.98 -0.99; O 170: 3.75 -4.05 1.55; O 152: 0.40 2.93 -0.10; O 162: 1.81 -0.04 -2.38; O 155: 2.04 -0.43 3.75; O 147: 1.54 -3.22 3.71; O 93: -0.98 -2.67 1.48; Ga 51: -3.06 -0.62 -0.44; O 154: 1.11 -4.85 0.91; In 7: -2.04 0.96 2.32; O 112: 4.47 -1.75 3.35; In 29: -0.92 -2.46 -2.45; In 45: -0.68 -4.11 0.09; In 43: 2.33 -5.02 2.85; O 140: -3.24 -0.88 1.50; In 8: 2.51 2.76 0.60; O 122: -0.24 2.72 -2.62; In 2: 3.72 0.34 -1.50; In 44: 5.55 -2.98 2.08; Zn 61: -0.81 3.66 1.34", "about_this_form": ["In r²SCAN this form's highest filled level lies over the conduction edge or within 0.3 eV of it, so in a larger cell the band may take its electrons.", "Its H is bonded as at charge +1, and metals nearby trap the two further electrons. Except in Ga-rich films with no In, such forms nearly always lie over their site's form at +1 in HSE06, even with the Fermi level at the conduction edge."], "atoms": [{"line": "O 1s of atom 162", "is": "the most changed O within 4 Å", "neighbours_(and_how_many_O_each_metal_has)": "Zn at 1.94 Å (3 O), In at 2.14 Å (6 O), In at 2.14 Å (6 O)", "from_the_defect_Å": 2.99, "in_the_perfect_film": "Zn at 1.90 Å (5 O), In at 2.29 Å (5 O), In at 2.36 Å (6 O), In at 2.38 Å (6 O)", "moved_from_there_Å": 0.47, "initial-state_shift_in_r²SCAN_eV": -0.57, "of_which_the_change_from_the_perfect_film_eV": -0.99, "shift_with_the_hole_eV": {"r²SCAN": -0.73, "LAK": -0.72, "HSE06": -0.79}}, {"line": "Zn 2p of atom 65", "is": "the nearest metal to an H on metal", "neighbours": "O at 1.94, 1.96 and 2.22 Å; H at 1.60 Å; nearest metal In at 2.79 Å", "from_the_defect_Å": 1.6, "in_the_perfect_film": "O at 1.90, 1.96, 1.96, 2.28 and 2.48 Å; nearest metal In at 2.70 Å", "moved_from_there_Å": 0.44, "initial-state_shift_in_r²SCAN_eV": 0.65, "of_which_the_change_from_the_perfect_film_eV": 0.13, "shift_with_the_hole_eV": {"r²SCAN": 0.05, "LAK": -0.03, "HSE06": -0.03}}, {"line": "In 3d of atom 9", "is": "a metal with a share of the trapped electrons", "neighbours": "O at 2.17, 2.19, 2.19 and 2.27 Å; nearest metal In at 2.99 Å", "from_the_defect_Å": 1.89, "in_the_perfect_film": "O at 2.09, 2.10, 2.12, 2.13 and 2.20 Å; nearest metal In at 3.16 Å", "moved_from_there_Å": 0.22, "s_electrons_gained_in_r²SCAN": 0.13, "initial-state_shift_in_r²SCAN_eV": 0.32, "of_which_the_change_from_the_perfect_film_eV": 0.12, "shift_with_the_hole_eV": {"r²SCAN": -0.58, "LAK": -0.59, "HSE06": -0.68}}], "other_atoms_within_4_Å": {"columns": "the atom (and its neighbours), its distance from the defect in Å, its initial-state shift in r²SCAN, and the change in that from the perfect film, in eV", "rows": ["In 24 (4 O and 1 H, was 5 O) 1.83 0.33 -0.30", "In 33 (5 O, was 6 O) 2.16 -0.31 0.49", "In 16 (5 O, was 6 O) 2.18 0.40 0.25", "O 74 (In3) 2.29 -0.76 0.03", "O 77 (In3Ga) 2.49 0.06 0.00", "O 79 (In3Zn) 2.51 0.12 0.28", "O 128 (In3Ga) 2.66 0.47 -0.17", "O 100 (In3Zn) 2.71 0.16 -0.02", "O 91 (In3, was In3Zn) 2.78 -0.28 -0.10", "O 170 (In4) 2.90 0.41 0.05", "O 152 (In2GaZn) 2.96 -0.04 -0.18", "O 155 (In4) 3.01 -0.40 -0.07", "O 147 (In4) 3.01 0.16 0.10", "O 93 (In3) 3.09 -0.28 0.13", "Ga 51 (5 O) 3.15 0.22 0.03", "O 154 (In4) 3.15 0.09 0.01", "In 7 (5 O) 3.23 -0.15 -0.02", "O 112 (In4) 3.37 0.25 -0.19", "In 29 (5 O) 3.59 0.24 0.16", "In 45 (5 O) 3.64 -0.30 0.11", "In 43 (6 O) 3.68 -0.10 0.04", "O 140 (In2Ga2) 3.68 -0.05 0.00", "In 8 (5 O) 3.77 0.01 0.04", "O 122 (In2Ga) 3.78 0.11 0.08", "In 2 (6 O) 3.80 -0.40 -0.54", "In 44 (5 O) 3.90 0.31 -0.02", "Zn 61 (4 O) 3.98 -0.10 -0.04"]}, "initial-state_shifts_in_r²SCAN_of_the_cell's_101_O": {"mean_change_from_the_perfect_film_of_the_16_within_4_Å_eV": -0.06, "greatest_eV": {"here": 0.67, "at_the_same_sites_in_the_perfect_film": 0.64}, "number_over_+0.8_eV": {"here": 0, "at_the_same_sites_in_the_perfect_film": 0}}, "rough_addition_to_the_shifts_beside_the_defect_if_it_were_alone,_with_no_background_or_free_carriers,_as_a_point_charge_in_the_film's_calculated_static_permittivity_eV": -0.18, "mean_seconds_for_one_hole_on_16_vCPUs,_with_the_last_two_starting_from_r²SCAN's_orbitals": {"the start in PBEsol": 322, "r²SCAN": 550, "LAK": 657, "HSE06": 3343}, "run_times": ["r²SCAN ground state, with core levels and field gradients, in VASP, 2 runs (174 atoms): 749 to 1,019 s each on 16 vCPUs (AMD EPYC).", "single points with a core hole in r²SCAN, then LAK, then HSE06, in VASP, 3 runs (174 atoms): 4,446 to 5,199 s each on 16 vCPUs (AMD EPYC).", "LAK ground state, with core levels and field gradients, in VASP (174 atoms): 842 s on 16 vCPUs (Intel Xeon).", "HSE06 ground state, with core levels and field gradients, in VASP (174 atoms): 3,512 s on 16 vCPUs (AMD EPYC)."]}